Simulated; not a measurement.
{"material": "an amorphous solid of 20.0% Li₂O, 80.0% GeO₂ by moles", "nominal_atomic_percent": {"Ge": 26.67, "Li": 13.33, "O": 60.0}, "how_its_cells_were_made": "The learned potential PET-MAD-S 1.6 cooled 6 melts of about 100 atoms (starting temperature 3500 to 3900 K) at 95 to 110 K/ps, with its pressure corrected to DFT's, to 45% of their starting temperature, and then to 300 K in a few ps. VASP, in r²SCAN+rVV10 without spin, then relaxed each glass's atoms and volume at 0 K. Springs kept the hot anions from pairing. So fast a quench leaves more disorder than a real glass has, and the composition may really crystallise or unmix.", "cell": "Number 3 of 6. One cell's values scatter about the glass's.", "atoms_in_the_cell": {"Ge": 26, "Li": 12, "O": 58}, "structure": {"method": "A learned potential's quench, last relaxed in r²SCAN+rVV10 by our DFT code.", "cubic_cell_side_angstrom": 10.691, "positions_angstrom": {"Ge": [[1.45, 8.32, 4.41], [7.69, 0.28, 1.39], [3.05, 7.77, 6.87], [8.07, 2.34, 3.33], [4.9, 4.09, 8.32], [4.01, 1.22, 5.78], [0.8, 4.48, 3.46], [9.24, 0.98, 6.02], [3.76, 3.73, 0.58], [9.56, 7.06, 8.42], [8.27, 8.81, 6.26], [5.31, 9.14, 5.27], [2.29, 6.29, 2.2], [0.82, 5.69, 6.15], [7.22, 5.72, 9.59], [7.53, 2.8, 7.8], [0.23, 8.45, 0.04], [7.44, 7.54, 3.73], [0.86, 2.4, 1.25], [5.86, 3.77, 5.23], [1.37, 2.51, 6.99], [8.57, 2.93, 0.07], [6.26, 8.77, 10.43], [9.86, 9.51, 2.8], [3.2, 8.45, 10.14], [3.29, 0.56, 0.74]], "Li": [[6.19, 10.69, 7.64], [0.34, 0.89, 9.31], [4.47, 8.9, 2.4], [7.15, 5.88, 6.72], [3.59, 5.05, 5.33], [1.78, 3.82, 9.26], [5.76, 1.26, 9.94], [4.47, 4.9, 2.94], [9.44, 6.45, 1.61], [5.09, 1.64, 2.8], [7.13, 4.65, 2.19], [3.33, 0.96, 8.74]], "O": [[2.15, 8.94, 5.91], [10.45, 1.79, 6.9], [1.82, 1.99, 8.57], [0.56, 5.7, 2.14], [10.16, 8.25, 1.63], [8.65, 3.18, 1.9], [3.58, 5.66, 1.24], [0.09, 9.77, 9.74], [5.27, 5.26, 4.6], [7.76, 1.27, 6.97], [0.15, 6.82, 7.32], [3.05, 10.18, 10.02], [4.74, 7.99, 6.46], [7.61, 4.55, 0.14], [4.69, 8.12, 0.32], [9.56, 9.95, 6.01], [10.31, 2.41, 0.03], [4.35, 0.01, 1.94], [6.04, 2.78, 8.77], [10.15, 6.98, 10.06], [6.76, 9.73, 6.08], [1.89, 7.83, 0.48], [5.79, 8.27, 3.79], [5.84, 5.58, 8.51], [2.56, 6.21, 6.26], [1.96, 3.61, 0.62], [2.63, 7.78, 3.14], [9.2, 1.54, 4.38], [7.05, 9.38, 1.21], [6.05, 10.05, 9.35], [2.38, 1.93, 5.64], [0.53, 2.85, 2.9], [8.52, 8.4, 7.94], [5.11, 2.21, 4.77], [7.55, 1.43, 0.06], [8.43, 5.72, 8.3], [9.4, 0.22, 1.85], [3.97, 1.92, 10.55], [4.51, 0.77, 7.33], [4.43, 3.86, 6.69], [8.77, 3.07, 8.95], [0.45, 6.95, 4.74], [7.16, 3.96, 6.53], [1.62, 0.84, 1.27], [7.18, 3.65, 3.96], [0.61, 9.71, 3.73], [2.92, 7.72, 8.59], [7.8, 6.38, 2.58], [4.24, 10.41, 4.77], [7.24, 7.31, 10.27], [4.92, 3.46, 1.82], [1.21, 4.25, 7.27], [3.71, 4.32, 9.56], [2.5, 4.99, 3.6], [8.45, 9.02, 3.72], [7.85, 7.25, 5.48], [6.95, 1.07, 2.78], [0.05, 4.48, 5.02]]}}, "density": {"method": "The volume that VASP's r²SCAN+rVV10 gave after the learned potential's quench.", "known_error": "It was 4% from the measured density (root mean square) in 45 oxide glasses and dense films.", "g_per_cm3": 3.94}, "thermal_conductivity": {"method": "Calculated by the harmonic theory of Allen and Feldman, in r²SCAN+rVV10 without spin, by our plane-wave PAW DFT code. That relaxed the cell's atoms again at its volume, to 0.003 eV/Å, and found its force constants by perturbation theory, at 500 eV and Γ. They were interpolated to 4×4×4 wavevectors, with the long-ranged forces of the Born charges. A mode's diffusivity sums its couplings to the others by the heat flux, and we gave that sum's delta function a Gaussian's standard deviation of 1.2 meV, which is four spacings of the lower half of the modes. The modes have Bose–Einstein statistics, and the structure is frozen at every temperature. Anharmonicity, the long free paths of sound waves, any electrons' heat and a film's interfaces are left out.", "known_error": "It usually reads low, and it failed its check on films. For about 55 bulk oxide glasses at room temperature, it gave a median 0.8 of the measured value, and 0.65 to 1.1 for eight in ten. About a quarter of those were measured as diffusivities, which we multiplied by our own heat capacities. For 19 oxide and nitride films the median was 0.8 too, but that range was 0.5 to 1.6, and it predicted the changes between one laboratory's films no better than assuming none. In–Zn and In–Ga–Zn oxides read 0.45 to 0.75, and no oxide of Hf or Zr could be checked. Other temperatures are nearly unchecked, and the cold values can be much lower still, as Si₃N₄'s was at 100 K.", "at_300_k_w_per_m_k": 0.745, "along_x_y_and_z_at_300_k_w_per_m_k": [0.705, 0.716, 0.813], "by_temperature_w_per_m_k": {"100 K": 0.419, "150 K": 0.556, "200 K": 0.643, "250 K": 0.702, "300 K": 0.745, "400 K": 0.799, "500 K": 0.831, "600 K": 0.85}}, "dielectric_response": {"method": "Perturbation theory in r²SCAN+rVV10 by our DFT code, on a shifted 2×2×2 mesh, with the ions' part from the harmonic modes at Γ. One soft mode can dominate that part in a cell.", "known_error": "These weren't themselves checked against measurements. In 356 oxide cells both constants were a median 2% above those of a method in VASP, whose static constant erred by about 25% against measured oxides. That one was 1.6 to 1.8 times too high for five of nine films with much La or Zr, and only 0.4 to 0.6 of the four highest measured constants, those of Nb₂O₅, SrTa₂O₆, LaLuO₃ and a bismuth borate.", "electronic_dielectric_constant": 2.94, "static_dielectric_constant": 8.26, "mean_born_charges_e": {"Ge": 3.31, "Li": 1.09, "O": -1.71}}, "run_times": ["r²SCAN+rVV10 relaxation, perturbation theory with a field and Allen–Feldman sums in our DFT code (96 atoms): 498 s on 16 vCPUs (AMD EPYC)."]}